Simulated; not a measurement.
{"film": "amorphous In–Ga–Zn oxide (In:Ga:Zn = 4:1:1)", "defect": "one added H", "series": "Added H atoms in amorphous In–Ga–Zn oxide (In:Ga:Zn = 4:1:1), from site to site", "method": "Plane-wave PAW DFT in our DFT code, at the one k-point (¼, ¼, ¼) and at the film's own fixed lattice. r²SCAN found the structures, with the middle of a smooth cutoff at 330 eV in the searches and then at 540 eV. HSE06, DD-PBE0 and HISS are single points at those structures, at 510 eV. DD-PBE0 has 1/ε∞ = 0.257 of exact exchange, by the film's calculated ε∞, and HISS is a double range-separated hybrid. An even number of electrons was relaxed without spin, and then tested for a lower magnetic state in r²SCAN, but in the hybrids only at saddles with a narrow gap. \"HSE06, relaxed\" is no single point, but has each structure converged again in HSE06. At each charge DFT relaxed starting structures about the site, and for a full shell that stayed there a learned potential proposed more. The lowest form at the site was taken, which needn't be the lowest in the cell. Where hops were searched, it then settled, step by step, into any lower minimum that it reaches with its electrons kept, either over less than 0.2 eV or, if that minimum is no hop away, by a way no higher than its lowest hop. Values are for the settled form unless they say otherwise. H was searched throughout one sphere, of radius 3.5 Å about an O, so its forms lie at different places. At +1 it's a hydroxyl. At −1 it was searched as H⁻ on metal, and separately as a hydroxyl beside two electrons that metals trap within 4.2 Å of the H, and a level takes the lower of those in each method unless it says otherwise. That second search mostly began by drawing two metals together as the O between them made way. It had no learned potential, hops or settling, so how fast its form arises is unknown, and charge 0 wasn't started from it. A formation energy has the Fermi level at the conduction edge, counts O from ½O₂ and H from ½H₂ at rest, and has Kumagai and Oba's correction for a charge's images. A level (q/q′) is the Fermi level at which those charges tie. Levels are counted from the same method's conduction edge in the perfect cell, with its atoms at rest, so a negative one is in the gap and a positive one in the band. That edge is at Γ, from a 2×2×2 mesh. Electrons that spread over more than a quarter of the atoms are the band's, and give no value. Atoms' shares and charges, lengths and harmonic wavenumbers are r²SCAN's. A free energy adds the ideal gas and three modes for each atom that comes or goes, and no other change in the film's vibrations or edges. To see whether the glass itself had relaxed, each full shell's form was undone, with any missing O put back in the best of up to 25 holes. A form one hop away wasn't, and may include such a gain. It's the end of one of the lowest few hops, and others may end lower. In, Ga and Zn count as bonded to O within 2.65, 2.35 and 2.5 Å, and to H within 2.45, 2.2 and 2.25. A bond to O is broken or made if it passes that by 0.15 Å on both sides. Coordinates are in Å from the O, the vacant site, the H or the middle of two H.", "film's_making": "The film is modelled by 7 cubic, periodic and stoichiometric cells of 174 atoms, with no surface and no hydrogen of their own. A learned potential cooled each from a melt, at 10 K/ps from 1,900 to 700 K, at no pressure. 1 more of this film's cells was dropped for beginning to crystallise. r²SCAN relaxed the cells to zero pressure, though a cube keeps a shear stress of about 1 GPa, and aged them: it put a vacancy (neutral, and +2) or a proton at each O, or a hydride beside each metal atom, relaxed, undid that and relaxed again, and kept any form that was over 0.04 eV lower with no O–O or metal–metal bond. A wider search can still find lower ones. A sputtered or ALD film isn't made so, and its structure may differ.", "known_errors": "At 34 sites r²SCAN's search was repeated with twice the effort and another seed. Of their 60 forms, 49 kept their energy within 0.05 eV. Seven came out lower, by up to 0.4 eV (about 30% of r²SCAN's gap), and four higher, by up to 0.75. Forms in five compositions were relaxed again in cells eight times as large, in r²SCAN at the lower cutoff and with no new search. Some bare vacancies then gave their electrons to the band, and fell by 0.4 to 1.5 eV (30% of r²SCAN's gap or more), so the small cell can hold forms that a film wouldn't. They were all three neutral ones whose filled level lay within 0.3 eV of the conduction edge, three of 13 from there to 0.7, and seven of nine at +1 within 0.6, but none of 13 deeper forms. With electrons kept at the defect, 39 levels moved by 0.05 eV (root mean square; 4% of that gap), and 81 formation energies by 0.06, but 20 others, in which more than five atoms move over 0.5 Å, by 0.18 (15%). At the same structures, 16 r²SCAN levels differed in VASP by 0.04 eV, and 40 formation energies by 0.07 (root mean squares; 3 and 5% of the gap). From each method's conduction edge, 29 levels lay on average 0.57 eV higher in r²SCAN than in the RPA with G₀W₀'s edge, and 0.40 higher in HSE06 (19 and 14% of G₀W₀'s gap). DD-PBE0's and HISS's differed from the RPA's by 2 and 5% of it (root mean squares), though their gaps are 17% wider. Those tests were made before the hydroxyl was searched at −1. With about twice the starts its energy stayed within 0.05 eV at 17 of 24 sites, fell at six, by up to 0.3 eV (about 25% of r²SCAN's gap), and rose at one, by 0.4. A site then also starts from the whole cell's other minima, which lowered about one in eight, by a median of 0.3 eV and up to 1.2. Others may be missed by as much. In cells eight times as large, 20 forms with two electrons trapped beside one H were relaxed again too. Five of the nine whose filled level lay over r²SCAN's conduction edge or within 0.3 eV of it gave them to the band, but none of 11 deeper ones. With their electrons kept, their levels moved by 0.05 eV (root mean square; 3% of r²SCAN's gap). With the hydroxyl, 13 r²SCAN levels differed in VASP by 0.02 eV (2% of the gap), and 11 lay on average 0.57 eV over the RPA's, HSE06's 0.36 over, DD-PBE0's 0.04 under and HISS's 0.06 over (19, 12, 1 and 2% of G₀W₀'s gap). The correction for images puts its whole charge at the H, which by a model of two point charges lowers its level by about 0.02 eV.", "lab_check": "We found no measured thermodynamic level or formation energy of this defect in an amorphous film, so those and their trends with composition are unchecked. r²SCAN and HSE06 make H a shallow donor in crystalline ZnO, In₂O₃ and β-Ga₂O₃, as H or muonium is observed to be, while DD-PBE0 and HISS put its (+1/−1) level 0.3 eV under β-Ga₂O₃'s conduction edge. In dense amorphous InGaZnO₄ each method makes the lowest H⁺ stabler than the lowest H⁻ up to the conduction edge, in all eight cells, and in HSE06 no neutral atom was stable at any of 58 sites, as measured carriers and muons imply. A hydroxyl beside two trapped electrons, which was searched after that check, is stabler than the cell's lowest H⁺ at the edge in one of them in DD-PBE0 and HISS, and in none in r²SCAN or HSE06. With no bar set, H⁻'s filled level there (at the 50 or so sites where it stood out from the valence band) was on average 27% shallower in HSE06 than a measured state that grows with H but may be OH's, and 3 to 6% deeper in HISS and DD-PBE0. Five of hydrogen's harmonic wavenumbers in crystalline ZnO and In₂O₃ were 5.3% from measured ones in r²SCAN (root mean square, with the stretches' anharmonicity taken out), which just misses our bar of 5%. HSE06's gap of amorphous InGaZnO₄ is 21% under measured ones, and DD-PBE0's and HISS's are 8 to 9% over.", "cell": {"atoms": "In48 Ga12 Zn12 O102", "side_Å": 13.23, "film's_density_g/cm³": 6.37}, "site": "cell 2, site 136, an O that was chosen at random, apart from its cell's others", "cell's_gap_eV": {"r²SCAN": 1.15, "HSE06": 2.21, "DD-PBE0": 2.96, "HISS": 3.09, "HSE06, relaxed": 2.27}, "calculated_static_permittivity_in_the_correction": 14.0, "charges": [{"charge": "+1", "starting_structures": "52, of which 13 went to another place or bonding", "hydrogen_is": "a hydroxyl", "hydrogen": [{"nearest_O_Å": 0.985, "next_O_Å": 1.89, "between_those_O_Å": 2.84, "nearest_O's_metals": "Zn at 2.00 Å (4 O), In at 2.26 Å (5 O), In at 2.43 Å (6 O)", "Bader_charge_e": 0.61}], "from_the_chosen_site_Å": 2.64, "film's_change": {"furthest_move": "In by 2.11 Å", "move_over_0.5_Å": "1 In, 5 O and 1 Ga", "bonds_broken": "2 In–O, 1 Ga–O and 1 Zn–O", "bonds_made": "2 In–O and 2 Ga–O"}, "atoms_within_3.5_Å_xyz": "H 0.00 0.00 0.00; O -0.87 -0.38 -0.26; O 1.33 0.89 1.01; Zn -1.13 -1.28 -2.02; In -2.31 1.33 -0.54; O -0.67 -0.21 2.67; In -1.84 -1.49 1.67; In -0.14 1.86 2.25; Ga 2.48 1.56 -0.27; In 1.58 -0.65 2.47; O -1.14 2.76 0.52; O 2.10 -2.07 0.90; O -1.27 1.74 -2.30; Zn 0.69 -3.09 -0.03; O 1.52 2.71 -1.40; O 3.22 0.13 -1.15; O -3.33 0.20 0.97", "H's_wavenumbers_cm⁻¹": [3357, 965, 942], "formation_energy_eV": {"r²SCAN": -1.33, "HSE06": -1.05, "DD-PBE0": -0.72, "HISS": -0.51, "HSE06, relaxed": -0.98}, "of_which_the_images'_correction_in_r²SCAN_eV": 0.08}, {"charge": "0", "searched_without": "any start from the hydroxyl beside trapped electrons, which with one electron may be a form too, and the lowest", "starting_structures": "2, of which 1 trapped their charge elsewhere in the film and 1 gave electrons to the conduction band", "no_form": "r²SCAN found none here, and the hybrids weren't tried."}, {"charge": "−1", "searched_as": "H⁻ on metal", "starting_structures": "45, of which 17 gave electrons to the conduction band and 2 went to another place or bonding", "hydrogen_is": "H on metal", "hydrogen": [{"nearest_O_Å": 2.557, "its_metals": "In at 1.85 Å (5 O), In at 1.91 Å (5 O)", "Bader_charge_e": -0.44}], "from_the_chosen_site_Å": 3.39, "film's_change": {"furthest_move": "O by 1.76 Å", "move_over_0.5_Å": "2 O", "bonds_broken": "1 In–O", "bonds_made": "1 Zn–O"}, "atoms_within_3.5_Å_xyz": "H 0.00 0.00 0.00; In 0.30 -1.69 -0.68; In 0.03 1.31 1.39; O 1.83 -0.54 -1.70; O -1.37 0.05 2.26; O -1.35 0.74 -2.23; O -1.08 -2.57 0.67; O -1.02 2.72 0.12; O 1.76 2.27 0.54; O 1.73 -2.40 0.92; Zn -2.51 -1.24 1.35; O 1.48 0.27 2.84; In 0.49 0.51 -3.19; Ga -1.78 2.34 -1.47; In 2.92 1.14 -1.15; O -0.08 -1.58 -2.99", "H's_wavenumbers_cm⁻¹": [1643, 745, 553], "highest_filled_Kohn–Sham_level_with_over_8%_on_H,_where_near_or_over_the_valence_edge_eV": {"r²SCAN": -0.77, "HSE06": -1.7, "DD-PBE0": -2.45, "HISS": -2.52, "HSE06, relaxed": -1.73}, "formation_energy_eV": {"r²SCAN": 1.21, "HSE06": 1.06, "DD-PBE0": 0.72, "HISS": 0.64, "HSE06, relaxed": 1.04}, "of_which_the_images'_correction_in_r²SCAN_eV": 0.1, "to_add_for_a_free_energy_eV": {"for its H, against 0.05 bar of H₂": {"100 °C": 0.3}}}, {"charge": "−1", "searched_as": "a hydroxyl beside two trapped electrons", "starting_structures": "101, of which 64 gave electrons to the conduction band, 8 went to another place or bonding and 8 trapped their charge elsewhere in the film", "hydrogen_is": "a hydroxyl", "hydrogen": [{"nearest_O_Å": 1.002, "next_O_Å": 1.52, "between_those_O_Å": 2.52, "nearest_O's_metals": "In at 2.16 Å (6 O), Zn at 2.21 Å (5 O), In at 2.40 Å (5 O)", "Bader_charge_e": 0.62}], "trapped_electrons": {"of_the_highest_filled_level": "In with 3 O has 22% (and gains 0.74 e), Ga with 4 O has 13% (and gains 0.43 e)", "closest_of_those_metals": "In–Ga at 2.77 Å, against 3.60 in the perfect film"}, "from_the_chosen_site_Å": 2.21, "film's_change": {"furthest_move": "O by 3.43 Å", "move_over_0.5_Å": "5 O, 2 In and 1 Zn", "bonds_broken": "3 In–O and 1 Ga–O", "bonds_made": "2 In–O and 2 Zn–O"}, "atoms_within_3.5_Å_xyz": "H 0.00 0.00 0.00; O -0.04 -0.93 0.38; O 0.11 1.31 -0.78; In 1.85 -1.14 1.42; In -1.50 0.55 -2.05; Zn -0.83 -0.70 2.43; In 2.04 1.09 -1.56; In 0.19 -2.34 -1.55; O 1.58 -0.97 -2.14; Ga -0.24 2.83 0.19; O -2.83 0.16 -0.42; O 3.09 0.06 0.16; O 0.90 0.15 3.00; O -2.01 2.67 0.54; O -1.31 -3.23 -0.29", "H's_wavenumbers_cm⁻¹": [2920, 1184, 1080], "trapped_electrons'_Kohn–Sham_level_eV": {"r²SCAN": -0.56, "HSE06": -1.17, "DD-PBE0": -1.88, "HISS": -1.72, "HSE06, relaxed": -1.21}, "formation_energy_eV": {"r²SCAN": 1.12, "HSE06": 1.09, "DD-PBE0": 0.77, "HISS": 1.04, "HSE06, relaxed": 1.05}, "of_which_the_images'_correction_in_r²SCAN_eV": 0.1, "relaxed_at_+1,_in_r²SCAN_at_the_lower_cutoff": {"over_the_form_given_at_+1_eV": 0.63, "film's_furthest_atom_from_its_first_place_Å": 1.13}}], "level_(+1/−1)_from_the_conduction_edge_eV": {"r²SCAN": 1.22, "HSE06": 1.06, "DD-PBE0": 0.72, "HISS": 0.57, "HSE06, relaxed": 1.01}, "that_level_with_each_form_at_−1_eV": {"searched as H⁻ on metal": {"r²SCAN": 1.27, "HSE06": 1.06, "DD-PBE0": 0.72, "HISS": 0.57, "HSE06, relaxed": 1.01}, "searched as a hydroxyl beside two trapped electrons": {"r²SCAN": 1.22, "HSE06": 1.07, "DD-PBE0": 0.75, "HISS": 0.78, "HSE06, relaxed": 1.02}}, "stable_charge_at_the_conduction_edge,_before_any_hop": {"r²SCAN": "+1", "HSE06": "+1", "DD-PBE0": "+1", "HISS": "+1", "HSE06, relaxed": "+1"}, "those_methods_agree_on_it": true, "repeats": [{"method": "Exact exchange with RPA correlation in our DFT code, on r²SCAN's orbitals, with a screening cutoff of 200 eV and at the same k-point and structures. The program warns of so coarse a mesh, but in one InGaZnO₄ cell a 2×2×2 one moved a level and two barriers by under 0.01 eV (about 1% of a barrier). The gap and the edge are G₀W₀'s, on r²SCAN, with a 2×2×2 mesh and a screening cutoff of 100 eV, and the images' correction is r²SCAN's.", "cell's_gap_eV": 2.57, "level_(+1/−1)_with_the_first_form_at_−1,_from_the_conduction_edge_eV": 0.67}], "notes": ["At charge +1, the film doesn't go back once the defect is undone, but in r²SCAN stays 0.25 eV over where it began."], "note_on_the_runs": "A run of rough relaxations has up to four, with the time of all and the steps of the longest.", "run_times": ["rough r²SCAN relaxations of a search, in our DFT code, 30 runs (174 to 175 atoms): 57 to 719 s each on 8 vCPUs (AMD EPYC).", "relaxations with a learned potential, and not DFT, 2 runs (175 atoms): 7 to 8 s each on one shared H100.", "rough r²SCAN relaxations of a search, in our DFT code, 31 runs (174 to 175 atoms): 78 to 3,544 s each on 4 vCPUs (AMD EPYC, AMD EPYC 9755, Intel Xeon).", "r²SCAN relaxation and single point, in our DFT code, 5 runs (174 to 175 atoms): 181 to 727 s each on 8 vCPUs (AMD EPYC, Intel Xeon).", "single points in HSE06, DD-PBE0, HISS, with the search for lower states, in our DFT code, 2 runs (175 atoms): 45 to 58 s each on one H100.", "HSE06 relaxation and single point, in our DFT code, 2 runs (175 atoms): 28 to 31 s each on one H100.", "r²SCAN force constants by finite differences, in our DFT code, 3 runs (175 atoms): 268 to 616 s each on 8 vCPUs (AMD EPYC, Intel Xeon).", "single points in HSE06, DD-PBE0, HISS, with the search for lower states, in our DFT code, 2 runs (174 to 175 atoms): 41 to 53 s each on one H200.", "HSE06 relaxation and single point, in our DFT code, 2 runs (174 to 175 atoms): 22 s each on one H200.", "the molecule H₂ in each method, in our DFT code (2 atoms): 136 s on one H200.", "single point with r²SCAN, then GW, in our DFT code (174 atoms): 40 s on one H200.", "single point with r²SCAN, then the RPA, in our DFT code (175 atoms): 321 s on one H100.", "single point with r²SCAN, then the RPA, in our DFT code (175 atoms): 108 s on one H200.", "single points in r²SCAN, HSE06, DD-PBE0, HISS, with the search for lower states, in our DFT code (174 atoms): 131 s on one H200.", "single points in HSE06, with the search for lower states, in our DFT code (174 atoms): 41 s on one H200."]}